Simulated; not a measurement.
{"formula": "Zr3Ir2PtZn3", "space_group": "P-62m", "property": "relaxed structure and formation energy", "method": {"name": "r²SCAN", "program": "dft", "known_error": "On alloys and other crystals with few anions or none in our tests, it missed measured formation enthalpies by 0.05 eV per atom and volumes by 1.5% on average. Its competing phases and elements may have used any of our builds. Put on one zero, their energies agreed within 0.13 meV per atom in nine of ten, but about one magnetic run in fifty ended in another state."}, "notes": ["A learned potential took the relaxation's first steps, and DFT finished it. No distortion of lower symmetry was looked for, except any that an order of spins or orbitals brings, so the crystal may be unstable against one.", "The values with spin–orbit coupling rest on a further run, with no atom moved. All the others leave it out.", "The hull is built from a list of measured and predicted phases of these elements, in the same method. Most of those were relaxed by a learned potential and then loosely by DFT, which in a few left the potential's cell as it was.", "In our tests the cohesive energies of 22 transition metals missed by 0.4 eV per atom on average, and a compound carries its elements' errors in proportion.", "The states at the Fermi level are averaged over about 0.1 eV.", "The formation energy is relative to ω-Zr (lower in r²SCAN than its usual form), fcc Ir, fcc Pt and hcp Zn.", "Our list of phases has no other structure of this formula, so none was compared."], "structure": {"cell": {"a": 7.172, "c": 3.456}, "sites": [["Zr", "3f", 0.4033, 0, 0], ["Ir", "2d", "1/3", "2/3", 0.5], ["Pt", "1a", 0, 0, 0], ["Zn", "3g", 0.7338, 0, 0.5]], "relaxed_in": "r²SCAN", "before_relaxation": {"source": "a calculated one from the Open Quantum Materials Database", "space_group": "P-62m", "cell": {"a": 7.29, "c": 3.393}, "sites": [["Zr", "3f", 0.3995, 0, 0], ["Ir", "2d", "1/3", "2/3", 0.5], ["Pt", "1a", 0, 0, 0], ["Zn", "3g", 0.7299, 0, 0.5]]}}, "values": {"formation_energy_eV_per_atom": -0.797, "energy_above_hull_meV_per_atom": 48, "cohesive_energy_eV_per_atom": 5.4, "band_gap_eV": 0.0, "states_at_fermi_level_per_eV_per_atom": 0.68, "unenhanced_sommerfeld_coefficient_mJ_per_K2_per_mol_of_atoms": 1.61, "density_g_per_cm3": 11.32, "volume_Å3_per_atom": 17.1, "magnetic_order": "none", "formation_energy_with_spin_orbit_eV_per_atom": -0.792, "band_gap_with_spin_orbit_eV": 0.0, "states_at_fermi_level_with_spin_orbit_per_eV_per_atom": 0.64, "dimensions_of_bonding": 3, "is_polar": false, "nearest_neighbours_Å": {"Pt–Zn": 2.58, "Ir–Zn": 2.66, "Zr–Ir": 2.78}, "neighbours": {"Zr": "4 Ir at 2.78 Å, 1 Pt at 2.89 Å, 6 Zn (2 at 2.93 and 4 at 3.08 Å) and 2 Zr at 3.46 Å", "Ir": "3 Zn at 2.66 Å and 6 Zr at 2.78 Å", "Pt": "6 Zn at 2.58 Å and 3 Zr at 2.89 Å", "Zn": "2 Pt at 2.58 Å, 2 Ir at 2.66 Å and 6 Zr (2 at 2.93 and 4 at 3.08 Å)"}, "shortest_distances_of_other_pairs_Å": {"Zn–Zn": 3.31, "Ir–Ir": 3.46, "Pt–Pt": 3.46}, "lowest_mixture_of_other_formulas": [{"formula": "ZrIrZn", "space_group": "Cmcm", "share_of_atoms": 0.667, "formation_energy_eV_per_atom": -0.81, "structure_is_from": "Alexandria"}, {"formula": "ZrPtZn", "space_group": "Cmcm", "share_of_atoms": 0.333, "formation_energy_eV_per_atom": -0.914, "structure_is_from": "Alexandria"}], "energy_above_that_mixture_meV_per_atom": 48}, "notes_on_the_results": {"notes": ["No lower state came from starting with parallel or opposed spins."]}, "run_times": {"relaxation_and_ground_state": ["The learned potential PET-MAD, first guess at the structure, which DFT may not use (9 atoms): 14 s on 4 vCPUs (AMD EPYC).", "r²SCAN single point, 9 runs: from 9 s to 35 s (both of those: 9 atoms, 250 k-points, spin-polarised, light settings) on 4 vCPUs, summing to 3.0 min.", "r²SCAN single point, 3 runs (18 atoms, 180 k-points, spin-polarised, light settings): 26 to 30 s each on 16 vCPUs (AMD EPYC), summing to 84 s.", "r²SCAN relaxation (9 atoms, 275 k-points, 9 steps): 34 s on 4 vCPUs (AMD EPYC).", "r²SCAN relaxation (9 atoms, 686 k-points, 5 steps): 14 s on 16 vCPUs (AMD EPYC).", "r²SCAN single point with band energies (9 atoms, 396 k-points, bands at 140 k-points): 11 s on 16 vCPUs (AMD EPYC).", "r²SCAN single point with density of states (9 atoms, 144 k-points, 1,152-point k-mesh for the density of states): 27 s on 4 vCPUs (Intel Xeon).", "r²SCAN+SOC single point with density of states (9 atoms, 144 k-points, 1,152-point k-mesh for the density of states): 21 s on 16 vCPUs (AMD EPYC).", "Together these used 51 vCPU-minutes."]}}